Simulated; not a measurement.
{"material": "Sn(100) on VN(110) (rock salt structure)", "family": "metal films on conducting carbides and nitrides", "design": {"metal": "Sn(100)", "substrate": "VN(110)"}, "interface": "Sn(100) on VN(110) (rock salt structure)", "metal_structure": "β-tin", "model": "A clean film on a clean face, at 0 K. It is strained to a common cell with at least six of its atoms to a layer, and never to a smaller one or a multiple of that, even where the two lattices match, so it usually meets the face at many different sites. The work of adhesion is the work to part them, or twice the metal's surface energy if that is less. The contact angle follows from it by the Young–Dupré equation.", "method": "r²SCAN+rVV10 with PAW at 450 eV, in the DFT code. The learned potential PET-MAD searched for the face's reconstruction and the film's placing, and DFT relaxed the lowest that it found, with the ceramic's lower half held and the film's outer layers rigid. There is no dipole correction. Each material's crystal and surface energy, and an insulator's band edges, were calculated once beforehand, and aren't among this design's timed runs.", "check_against_measurements": {"summary": "The work of adhesion was compared with published wetting, mostly read at second hand (Samsonov 1980, Xiao 1996, Nicholas 1998, Frage 2002, and others). Nearly all is of liquid drops, whose works were divided by 0.78, the median ratio of the liquids' measured tensions to the calculated surface energies. Only six pairs on these crystals were scored, too few for a verdict. Changes between Ag, Cu, Co and Ni on TiN were 0.89 J/m² off, against 1.68 for predicting none. The one change of substrate was 2.7 J/m² off, against a single doubtful angle for Co on ZrN, so the least change is supported only for a change of metal. On TiN and TiC, Ag, Cu, Co and Sn came out 0.5 to 1.2 J/m² too high. Pairs that reacted in the laboratory or were disputed were left out, though some are allowed here, such as Co on TiC. The angle was not scored, and the height is unchecked. Those six are all on the rock salt structure. Two that were found later, Cu on Mo₂C and Ag on Ti₂SnC, were missed by 0.1 and 0.2 J/m². The second was calculated to wet fully, so its value is just twice silver's surface energy. The other structures are unchecked, as are films of Sb, Bi and compounds.", "properties": {"work of adhesion": {"bar": "missed, with an error in a change of 1.30 J/m² where at most 0.45 was allowed, on 4 independent changes where 8 were needed", "least_change_taken_as_resolved": "1.5 J/m²"}}}, "caution": "Some of these results are doubtful; see the notes after them.", "work_of_adhesion_J_per_m2": 1.19, "work_to_part_J_per_m2": 1.8, "work_to_part_before_sides_relax_J_per_m2": 2.27, "work_to_part_by_PET_MAD_J_per_m2": 1.28, "given_back_as_sides_relax_J_per_m2": {"film": 0.12, "ceramic": 0.35}, "contact_angle_degrees": 0, "metal_surface_energy_J_per_m2": 0.59, "ceramic_surface_energy_mean_of_both_faces_J_per_m2": 2.5, "first_layer_above_highest_ceramic_atom_angstrom": 2.23, "first_layer_to_nearest_ceramic_atom": {"Sn–V": {"least_angstrom": 2.88, "mean_angstrom": 3.03, "film_atoms": 8, "film_atoms_near_the_least": 8, "near_means_within_angstrom": 0.35}, "Sn–N": {"least_angstrom": 2.28, "mean_angstrom": 2.93, "film_atoms": 8, "film_atoms_near_the_least": 2, "near_means_within_angstrom": 0.35}}, "in_the_top_angstrom_of_a_cell_of_the_bare_face": "1 N and 1 V", "area_angstrom2": 71.1, "film_principal_strains": [-0.0135, -0.0271], "angle_as_laid_between_film_shortest_in_plane_bond_and_face_shortest_repeat_degrees": 14.9, "k_mesh": [4, 2, 1], "structure_relaxed_by_PET_MAD": {"cell_angstrom": [[5.788, 0.0, 0.0], [0.0, 12.278, 0.0], [0.0, 0.0, 29.646]], "elements": ["V", "V", "V", "V", "V", "V", "N", "N", "N", "N", "N", "N", "V", "V", "V", "V", "V", "V", "N", "N", "N", "N", "N", "N", "V", "V", "V", "V", "V", "V", "N", "N", "N", "N", "N", "N", "V", "V", "V", "V", "V", "V", "N", "N", "N", "N", "N", "N", "V", "V", "V", "V", "V", "V", "N", "N", "N", "N", "N", "N", "V", "V", "V", "V", "V", "V", "N", "N", "N", "N", "N", "N", "Sn", "Sn", "Sn", "Sn", "Sn", "Sn", "Sn", "Sn", "Sn", "Sn", "Sn", "Sn", "Sn", "Sn", "Sn", "Sn", "Sn", "Sn", "Sn", "Sn", "Sn", "Sn", "Sn", "Sn", "Sn", "Sn", "Sn", "Sn", "Sn", "Sn", "Sn", "Sn"], "positions_angstrom": [[1.451, 2.047, 5.753], [1.451, 6.14, 5.753], [1.451, 10.233, 5.753], [4.345, 2.047, 5.753], [4.345, 6.14, 5.753], [4.345, 10.233, 5.753], [1.452, 0.001, 5.5], [1.452, 4.094, 5.5], [1.452, 8.187, 5.5], [4.346, 0.001, 5.5], [4.346, 4.094, 5.5], [4.346, 8.187, 5.5], [0.008, 12.275, 6.801], [0.008, 4.089, 6.801], [0.008, 8.182, 6.801], [2.902, 12.275, 6.801], [2.902, 4.089, 6.801], [2.902, 8.182, 6.801], [0.003, 2.043, 6.971], [0.003, 6.136, 6.971], [0.003, 10.228, 6.971], [2.897, 2.043, 6.971], [2.897, 6.136, 6.971], [2.897, 10.228, 6.971], [1.447, 2.046, 8.432], [1.447, 6.139, 8.432], [1.447, 10.232, 8.432], [4.341, 2.046, 8.432], [4.341, 6.139, 8.432], [4.341, 10.232, 8.432], [1.447, 0.0, 8.432], [1.447, 4.093, 8.432], [1.447, 8.185, 8.432], [4.341, 0.0, 8.432], [4.341, 4.093, 8.432], [4.341, 8.185, 8.432], [-0.075, 0.153, 9.846], [0.08, 4.248, 9.87], [0.001, 8.34, 9.809], [2.964, 0.168, 9.837], [2.812, 4.24, 9.877], [2.888, 8.335, 9.825], [0.044, 2.144, 9.877], [-0.034, 6.236, 9.886], [-0.002, 10.325, 9.889], [2.852, 2.15, 9.877], [2.93, 6.237, 9.884], [2.895, 10.332, 9.883], [1.435, 2.072, 11.618], [1.45, 6.091, 11.278], [1.478, 10.289, 11.432], [4.345, 1.988, 11.205], [4.333, 6.158, 11.551], [4.294, 10.275, 11.457], [1.448, 12.352, 11.293], [1.443, 4.084, 11.375], [1.448, 8.236, 11.285], [4.332, 12.289, 11.325], [4.339, 4.145, 11.309], [4.336, 8.243, 11.304], [5.79, -0.038, 12.65], [5.763, 4.271, 12.67], [5.798, 8.397, 12.62], [2.883, -0.035, 12.662], [2.911, 4.278, 12.671], [2.876, 8.385, 12.642], [5.715, 2.094, 12.728], [5.846, 6.258, 12.752], [5.79, 10.306, 12.757], [2.957, 2.095, 12.72], [2.828, 6.26, 12.758], [2.882, 10.305, 12.816], [7.219, 3.48, 15.191], [7.215, 6.487, 14.605], [7.218, 9.459, 15.192], [7.221, 12.543, 15.154], [4.328, 4.95, 15.222], [4.336, 8.151, 15.149], [4.333, 11.25, 15.175], [4.322, 14.251, 14.529], [4.332, 2.242, 18.306], [4.33, 5.295, 18.205], [4.327, 8.383, 18.158], [4.329, 11.493, 18.186], [7.225, 3.192, 18.17], [7.223, 6.237, 18.305], [7.22, 9.266, 18.215], [7.222, 12.372, 18.161], [7.226, 3.848, 21.213], [7.226, 6.917, 21.213], [7.226, 9.987, 21.213], [7.226, 13.056, 21.213], [4.332, 4.615, 21.213], [4.332, 7.685, 21.213], [4.332, 10.754, 21.213], [4.332, 13.824, 21.213], [4.332, 2.313, 24.146], [4.332, 5.383, 24.146], [4.332, 8.452, 24.146], [4.332, 11.522, 24.146], [7.226, 3.08, 24.146], [7.226, 6.15, 24.146], [7.226, 9.22, 24.146], [7.226, 12.289, 24.146]]}, "structure_relaxed_by_DFT": {"cell_angstrom": [[5.788, 0.0, 0.0], [0.0, 12.278, 0.0], [0.0, 0.0, 29.646]], "elements": ["V", "V", "V", "V", "V", "V", "N", "N", "N", "N", "N", "N", "V", "V", "V", "V", "V", "V", "N", "N", "N", "N", "N", "N", "V", "V", "V", "V", "V", "V", "N", "N", "N", "N", "N", "N", "V", "V", "V", "V", "V", "V", "N", "N", "N", "N", "N", "N", "V", "V", "V", "V", "V", "V", "N", "N", "N", "N", "N", "N", "V", "V", "V", "V", "V", "V", "N", "N", "N", "N", "N", "N", "Sn", "Sn", "Sn", "Sn", "Sn", "Sn", "Sn", "Sn", "Sn", "Sn", "Sn", "Sn", "Sn", "Sn", "Sn", "Sn", "Sn", "Sn", "Sn", "Sn", "Sn", "Sn", "Sn", "Sn", "Sn", "Sn", "Sn", "Sn", "Sn", "Sn", "Sn", "Sn"], "positions_angstrom": [[1.451, 2.047, 5.753], [1.451, 6.14, 5.753], [1.451, 10.233, 5.753], [4.345, 2.047, 5.753], [4.345, 6.14, 5.753], [4.345, 10.233, 5.753], [1.452, 0.001, 5.5], [1.452, 4.094, 5.5], [1.452, 8.187, 5.5], [4.346, 0.001, 5.5], [4.346, 4.094, 5.5], [4.346, 8.187, 5.5], [0.008, 12.275, 6.801], [0.008, 4.089, 6.801], [0.008, 8.182, 6.801], [2.902, 12.275, 6.801], [2.902, 4.089, 6.801], [2.902, 8.182, 6.801], [0.003, 2.043, 6.971], [0.003, 6.136, 6.971], [0.003, 10.228, 6.971], [2.897, 2.043, 6.971], [2.897, 6.136, 6.971], [2.897, 10.228, 6.971], [1.447, 2.046, 8.432], [1.447, 6.139, 8.432], [1.447, 10.232, 8.432], [4.341, 2.046, 8.432], [4.341, 6.139, 8.432], [4.341, 10.232, 8.432], [1.447, 0.0, 8.432], [1.447, 4.093, 8.432], [1.447, 8.185, 8.432], [4.341, 0.0, 8.432], [4.341, 4.093, 8.432], [4.341, 8.185, 8.432], [-0.044, 0.162, 9.825], [0.006, 4.222, 9.847], [-0.008, 8.284, 9.815], [2.944, 0.167, 9.824], [2.896, 4.215, 9.853], [2.911, 8.298, 9.816], [0.048, 2.15, 9.856], [-0.025, 6.219, 9.888], [0.002, 10.315, 9.858], [2.843, 2.15, 9.856], [2.918, 6.218, 9.886], [2.886, 10.321, 9.859], [1.442, 2.1, 11.605], [1.448, 6.059, 11.311], [1.437, 10.345, 11.363], [4.339, 2.001, 11.17], [4.329, 6.08, 11.55], [4.334, 10.214, 11.366], [1.445, 12.381, 11.276], [1.445, 4.062, 11.349], [1.446, 8.247, 11.279], [4.34, 12.256, 11.296], [4.341, 4.07, 11.323], [4.338, 8.167, 11.289], [5.787, -0.108, 12.602], [5.758, 4.281, 12.66], [5.789, 8.368, 12.583], [2.888, -0.105, 12.601], [2.918, 4.274, 12.661], [2.883, 8.376, 12.585], [5.7, 2.046, 12.693], [5.867, 6.29, 12.735], [5.783, 10.268, 12.734], [2.978, 2.047, 12.691], [2.805, 6.29, 12.741], [2.887, 10.273, 12.732], [7.232, 3.372, 15.133], [7.232, 6.428, 14.665], [7.232, 9.428, 15.067], [7.233, 12.534, 15.072], [4.339, 5.059, 15.149], [4.338, 8.182, 15.079], [4.338, 11.3, 15.061], [4.338, 14.319, 14.523], [4.337, 2.261, 18.026], [4.337, 5.323, 18.064], [4.337, 8.42, 18.013], [4.338, 11.528, 18.025], [7.231, 3.119, 18.049], [7.231, 6.182, 18.022], [7.231, 9.196, 18.047], [7.231, 12.295, 18.011], [7.231, 3.829, 21.019], [7.231, 6.898, 21.019], [7.231, 9.968, 21.019], [7.231, 13.038, 21.019], [4.337, 4.596, 21.019], [4.337, 7.666, 21.019], [4.337, 10.736, 21.019], [4.337, 13.805, 21.019], [4.337, 2.294, 23.953], [4.337, 5.364, 23.953], [4.337, 8.433, 23.953], [4.337, 11.503, 23.953], [7.231, 3.062, 23.953], [7.231, 6.131, 23.953], [7.231, 9.201, 23.953], [7.231, 12.27, 23.953]]}, "work_of_adhesion_is_capped": "The calculated work to part is larger than the metal's own work of cohesion, so the work of adhesion is the latter. The work to part is the interface's, and a margin of under about 0.1 J/m² doesn't settle which would break first.", "notes_on_the_results": {"warnings": ["The first layer's atoms have moved sideways against one another by 0.5 Å in rms, so that layer has turned or rearranged under the rest of the film, and the results are for that structure. In PET-MAD this placing takes 1.28 J/m² to part, against a median of 1.24 for all 16."]}, "run_times": ["search of a film's placings with PET-MAD (104 atoms): 155 s on 16 vCPUs (AMD EPYC).", "r²SCAN+rVV10 relaxation of a slab, 5 runs (32 to 104 atoms): 35 to 469 s each on 16 vCPUs (AMD EPYC, Intel Xeon)."]}